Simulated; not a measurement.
{"formula": "Mg3Ag12Al", "space_group": "P4/mmm", "property": "optical response and colour of a metal", "method": {"name": "r²SCAN", "program": "dft", "known_error": "In our tests on 21 metals, its reflectance near 633 nm missed the measured one by 4 percentage points in the median, but by 19 to 28 in copper, TiN and AuAl₂, and in an earlier test by 38 in VN."}, "notes": ["The spectrum is that of independent particles, without local fields or spin–orbit coupling. The free electrons' damping isn't calculated, but taken as 0.1 eV. The transitions between bands are smeared by 0.1 eV, and their lifetimes, which would smooth peaks and dips, are left out.", "A reflectance is a flat surface's at normal incidence, and the colour is that of its mirror reflection in daylight. They and ε are means over polarisations. The film is free-standing and has that mean ε, and the sunlight is AM1.5G. The sphere is far smaller than the wavelength, and a value for a range is a mean over photon energy. The dip is the lowest clear local minimum from 390 to 750 nm, and its place is only rough.", "r²SCAN puts the filled d bands of Ag too high, so any transitions from them begin too low, in a true metal by some tenths of an eV.", "The lowest plasmon is taken as the first energy at which ε₁ rises through zero with an ε₂ under 2, or under 5 if that zero is sharp. The strongest peak of energy loss can lie far higher."], "structure": {"cell": {"a": 4.123, "c": 16.256}, "sites": [["Mg", "1a", 0, 0, 0], ["Mg", "2g", 0, 0, 0.2522], ["Ag", "1c", 0.5, 0.5, 0], ["Ag", "1d", 0.5, 0.5, 0.5], ["Ag", "2h", 0.5, 0.5, 0.2524], ["Ag", "4i", 0, 0.5, 0.126], ["Ag", "4i", 0, 0.5, 0.3791], ["Al", "1b", 0, 0, 0.5]], "relaxed_in": "r²SCAN", "starting_structure": "a calculated one from the Alexandria database"}, "values": {"unscreened_plasma_energy_of_free_electrons_eV": 7.83, "least_unscreened_plasma_energy_over_polarisations_eV": 7.53, "polarisation_of_plasmon_and_onset": "none, as they are those of the mean ε", "lowest_plasmon_eV": 7.31, "interband_onset_eV": null, "reflectance_percent": {"450 nm": 55, "550 nm": 79, "633 nm": 94, "650 nm": 95}, "permittivity_at_633_nm": {"ε1": -15, "ε2": 1.8}, "dip_in_reflectance": {"wavelength_nm": 470, "reflectance_percent": 52}, "interband_ε2": {"0.5 eV": 52, "0.75 eV": 18, "1 eV": 7.1, "1.25 eV": 3.1, "1.5 eV": 2.0, "2 eV": 1.0, "3 eV": 6.4, "5 eV": 3.4}, "plasmonic_quality_−ε1/ε2_at_633_nm": 8.3, "colour_CIELAB": {"L*": 91, "a*": 9, "b*": 20, "C*": 22}, "sunlight_absorbed_by_an_opaque_piece_percent": 14, "daylight_through_a_10_nm_film_percent": 58, "width_of_hyperbolic_range_eV": 0.0, "absorption_of_a_small_sphere_in_water_um2_per_um3": {"400 to 700 nm": 28, "700 to 1350 nm": 0.59}, "mean_interband_ε2_from_800_to_2500_nm": 12}, "ground_state": {"method": "r²SCAN", "program": "dft", "energy_above_hull_meV_per_atom": 15, "magnetic_order": "none"}, "notes_on_the_results": {"notes": ["The free electrons' plasma energy is 7.83 eV (8.0 across c and 7.5 along c). With the transitions between bands, the lowest plasmon lies at 7.31 eV, where the mean ε₁ rises through zero and ε₂, with the free electrons' part, is 2.0. By axis, the lowest plasmons are: 7.34 eV across c and none under 8 eV (a zero at 7.20 eV is too damped) along c.", "Up to 8 eV, the mean ε₂ of the transitions between bands has a local peak of 8.5 at 2.8 eV. It is already over 1 at 0.3 eV, the lowest energy that is looked at, so no onset is given. A clear window, in which it stays under 1 just above the plasmon, is looked for only where the plasmon lies under 5 eV.", "Between 0.5 and 5 eV, a small sphere of it in water absorbs with its most prominent peak at 2.36 eV, where its cross-section for each volume is 46 μm² per μm³ and ε is −5.5 + 4.2i for the polarisation that absorbs most. By 5 eV that cross-section has risen further, to 116. The sphere's plasmon needs ε₁ near −3.5 and a small ε₂.", "From 7.20 eV to 7.34 eV, ε₁ is negative for one polarisation and positive for another. But to count as hyperbolic it has to be larger in size than ε₂ in both, and no such range is 0.05 eV wide. Within that stretch it comes nearest at 7.29 eV, where ε is −0.04 + 2.0i across c and 0.04 + 2.0i along c."]}, "run_times": {"this_property": ["r²SCAN single point with independent-particle optics (16 atoms, 256 k-points, 128-point k-mesh for the optics, 218 bands, k·p interpolation between the k-points): 2.6 min on 4 vCPUs (Intel Xeon)."]}}